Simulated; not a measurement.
{"formula": "NbFeCo", "space_group": "Imma", "property": "magnetic ground state among collinear orders", "method": {"name": "r²SCAN", "program": "dft", "known_error": "On metals of V to Ni other than oxides and halides in our tests, it told rightly whether a magnet has a net moment or is an antiferromagnet in 82 of 96, made strong magnets' net moments 14% too large on average, and gave moments to 13 of 22 that have no magnetic order. Its competing phases and elements may have used any of our builds. Put on one zero, their energies agreed within 0.13 meV per atom in nine of ten, but about one magnetic run in fifty ended in another state."}, "notes": ["The moments are spins alone, and a site's is that within a sphere whose radius is about 0.4 of its atom's shortest bond.", "The polarisation is averaged over about 0.1 eV.", "Moments that are too large can reverse the polarisation's sign, as they do in iron.", "r²SCAN puts the magnetic metals Cr, Fe and Co too low in energy beside many of their compounds, so one that has been made can seem unstable, most of all where that element is among its competing phases.", "In our tests r²SCAN made most magnetic metals' net moments too large, a few by over half. A weak moment can be several times too large, and even a large one may not be real."], "caution": "Some of these results are doubtful; see the notes after them.", "values": {"magnetic_order": "ferromagnetic", "kind_of_order_is_decided_in_this_method": true, "net_moment_μB_per_formula_unit": 4.37, "magnetisation_T": 1.26, "site_moments_μB": {"Nb": 0.19, "Fe": 2.68, "Co": 1.71}, "spin_polarisation_at_fermi_level_percent": 8, "list_of_orders": [{"order": "parallel spins", "energy_meV_per_magnetic_atom": 0}, {"order": "spins opposed in 1/4 of the Co–Fe pairs at 2.41 Å and none of the Fe–Fe pairs at 2.44 Å", "energy_meV_per_magnetic_atom": 30}, {"order": "spins opposed in 1/4 of the Co–Fe pairs at 2.41 Å and half of the Fe–Fe pairs at 2.44 Å (1.3 μB on Co)", "energy_meV_per_magnetic_atom": 100}]}, "structure": {"cell": {"a": 4.889, "b": 4.918, "c": 6.72}, "sites": [["Nb", "4e", 0, 0.25, 0.6291], ["Fe", "4c", 0.25, 0.25, 0.25], ["Co", "4a", 0, 0, 0]], "relaxed_in": "r²SCAN", "starting_structure": "a calculated one from the Alexandria database"}, "ground_state": {"method": "r²SCAN", "program": "dft", "energy_above_hull_meV_per_atom": 93}, "notes_on_the_results": {"notes": ["By their coarse meshes of k-points, the list's energies can be several meV off.", "This is the lowest state found from 12 collinear starts. The list's distances and energies, per Fe or Co atom, are from rougher runs with fewer k-points, on the structure relaxed from parallel spins. With the two compared states relaxed and with the full k-points, the best other state lies 15.2 meV per Fe or Co atom higher. The list leaves out further states, from +123 up.", "The best other state, which lay at +30 meV per Fe or Co atom in the rougher runs, has relaxed into a structure that differs from the ground state's by a strain of up to 2.6% and shifts of up to 0.05 Å. A start with parallel spins that is relaxed from there reaches no clearly lower form."]}}